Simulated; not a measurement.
{"formula": "BaZrGe2O7", "space_group": "C2", "property": "effective masses", "method": {"name": "r²SCAN without spin–orbit coupling or phonons, as the bare bands' conductivity masses, averaged over each edge's carriers at 300 K", "program": "The DFT code and BoltzTraP2 26.3.1", "known_error": "In our tests against HSE06 with spin–orbit coupling, r²SCAN's mean masses were 8% off for the electrons of 12 semiconductors and 13% off for the holes of nine, which were mostly too light."}, "notes": ["A carrier's mass is the harmonic mean over directions.", "The distance to the next band is the least at one k-point, among the states within 0.1 eV of the edge.", "Coordinates of k are in the reciprocal axes of the conventional cell.", "The remaining notes are on the crystal's structure and ground state.", "The gap in r²SCAN is typically 20 to 30% too narrow, by our tests."], "values": {"electron_mass_mₑ": 0.52, "electron_masses_by_direction_mₑ": {"at 20° from the normal to the ab plane": 0.45, "at 11° from [10−1]": 0.54, "along b": 0.61}, "electron_density_of_states_mass_mₑ": 0.51, "effective_density_of_conduction_states_at_300_K_per_cm3": 9.2e+18, "conduction_bottom_at": "Γ", "distance_to_the_next_conduction_band_eV": 0.75, "hole_mass_mₑ": 2.7, "hole_masses_by_direction_mₑ": {"at 12° from [101]": 1.6, "along b": 2.8, "at 11° from [10−1]": 9.6}, "hole_density_of_states_mass_mₑ": 4.5, "effective_density_of_valence_states_at_300_K_per_cm3": 2.4e+20, "valence_top_at": "zone-boundary point k = (0, 1, 0.5)", "distance_to_the_next_valence_band_eV": 0.06}, "structure": {"cell": {"a": 7.39, "b": 8.972, "c": 4.878, "beta": 98.95}, "sites": [["Ba", "2a", 0, 0, 0], ["Zr", "2a", 0, 0.587, 0], ["Ge", "4c", 0.2139, 0.2656, 0.433], ["O", "2b", 0, 0.1872, 0.5], ["O", "4c", 0.1349, 0.7664, 0.2594], ["O", "4c", 0.1669, 0.4296, 0.2391], ["O", "4c", 0.2057, 0.628, 0.7733]], "relaxed_in": "r²SCAN", "starting_structure": "a calculated one from the Alexandria database"}, "ground_state": {"method": "r²SCAN", "program": "dft", "energy_above_hull_meV_per_atom": 49, "magnetic_order": "none"}, "run_times": {"this_property": ["r²SCAN single point with band energies (11 atoms, 64 k-points, bands at 109 k-points): 44 s on 4 vCPUs (AMD EPYC).", "r²SCAN single point with band energies, 4 runs (11 atoms, 64 k-points): from 14 s to 21 s (both of those: bands at 320 k-points) on 16 vCPUs (AMD EPYC), summing to 73 s.", "BoltzTraP2, band interpolation and Boltzmann transport (11 atoms, 4 bands, 623 irreducible k-points): 7 s on 4 vCPUs (Intel Xeon).", "Together these used 23 vCPU-minutes."]}}